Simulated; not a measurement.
{"formula": "Sc3CrAl3Si2", "space_group": "P-62m", "property": "magnetic ground state among collinear orders", "method": {"name": "r²SCAN", "program": "dft", "known_error": "On metals of V to Ni other than oxides and halides in our tests, it told rightly whether a magnet has a net moment or is an antiferromagnet in 82 of 96, made strong magnets' net moments 14% too large on average, and gave moments to 13 of 22 that have no magnetic order. Its competing phases and elements may have used any of our builds. Put on one zero, their energies agreed within 0.13 meV per atom in nine of ten, but about one magnetic run in fifty ended in another state."}, "notes": ["The moments are spins alone, and a site's is that within a sphere whose radius is about 0.4 of its atom's shortest bond.", "r²SCAN puts the magnetic metals Cr, Fe and Co too low in energy beside many of their compounds, so one that has been made can seem unstable, most of all where that element is among its competing phases.", "Plain r²SCAN's moments in the antiferromagnetic metals that we tested were about right where the measured ones are large, but 1 to 2 μB too high where those are about 2 μB or less. Plain r²SCAN also gives moments, small or large, to many metals that have no magnetic order."], "caution": "Some of these results are doubtful; see the notes after them.", "structure": {"cell": {"a": 6.624, "c": 4.083}, "sites": [["Sc", "3f", 0.4221, 0, 0], ["Cr", "1a", 0, 0, 0], ["Al", "3g", 0.7548, 0, 0.5], ["Si", "2d", "1/3", "2/3", 0.5]], "relaxed_in": "r²SCAN", "starting_structure": "a calculated one from the Alexandria database"}, "values": {"magnetic_order": "antiferromagnetic", "kind_of_order_is_decided_in_this_method": false, "net_moment_μB_per_formula_unit": 0.0, "site_moments_μB": {"Sc": [0.09, -0.09, 0.03, -0.03], "Cr": [2.81, -2.81], "Al": [0.03, -0.03]}, "list_of_orders": [{"order": "the ground state's order (spins opposed in none of the Cr–Cr pairs at 4.08 Å and 2/3 at 6.63 Å)", "energy_meV_per_magnetic_atom": -4.5}, {"order": "parallel spins", "energy_meV_per_magnetic_atom": 0}, {"order": "spins opposed in none of the Cr–Cr pairs at 4.08 Å and 1/3 at 6.63 Å", "energy_meV_per_magnetic_atom": 4.4}, {"order": "spins opposed in half of the Cr–Cr pairs at 4.08 Å and none at 6.63 Å", "energy_meV_per_magnetic_atom": 26}, {"order": "spins opposed in all of the Cr–Cr pairs at 4.08 Å and none at 6.63 Å", "energy_meV_per_magnetic_atom": 64}]}, "ground_state": {"method": "r²SCAN", "program": "dft", "energy_above_hull_meV_per_atom": 25}, "notes_on_the_results": {"notes": ["By their coarse meshes of k-points, the list's energies can be several meV off.", "The magnetic order is undecided, since the lowest states are too close to rank with confidence. One of them has a net moment of 2.7 μB per formula unit, and the values are for another. Spins are parallel out to 4.08 Å, and opposed in 2/3 of the Cr–Cr pairs at 6.62 Å and in 2/3 at 7.78 Å. The spins form alternating (100) layers, 5.7 Å apart.", "This is the lowest state found from seven collinear starts. The list's distances and energies, per Cr, are from rougher runs with fewer k-points, on the structure relaxed from parallel spins. With the two compared states relaxed and with the full k-points, this state lies 1.9 meV per Cr below parallel spins. The list leaves out further states, from +75 up."]}}